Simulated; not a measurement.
{"formula": "In4As3P", "space_group": "Pmm2", "property": "refractive index and optical absorption", "method": {"name": "r²SCAN+rVV10 by independent particles, moved to HSE06's gap, without excitons, local fields, phonons or spin–orbit coupling", "program": "dft", "known_error": "In our tests on 54 crystals with direct gaps over 1.2 eV, it missed the refractive index measured below the gap by 3% on average, while Abbe numbers were about a quarter too high, and absorption near the edge was often only half the measured."}, "caution": "Some of these results are doubtful; see the notes after them.", "structure": {"cell": {"a": 4.264, "b": 8.531, "c": 6.032}, "sites": [["In", "1a", 0, 0, 0], ["In", "1b", 0, 0.5, 0.0153], ["In", "2h", 0.5, 0.2559, 0.4997], ["As", "1c", 0.5, 0, 0.2544], ["As", "2g", 0, 0.2536, 0.7538], ["P", "1d", 0.5, 0.5, 0.2533]], "relaxed_in": "r²SCAN+rVV10", "starting_structure": "a calculated one from the Materials Project"}, "values": {"refractive_index_at_long_wavelengths": 3.33, "electronic_permittivity": 11.1, "refractive_index_at_589_nm": 3.72, "refractive_index_at_589_nm_by_polarisation": {"along a": 3.73, "along b": 3.73, "along c": 3.72}, "birefringence_at_long_wavelengths": 0.012, "birefringence_at_589_nm": 0.012, "abbe_number": null, "onset_of_direct_absorption_at_1_per_μm_eV": 0.72, "onset_above_band_gap_eV": 0.08, "onset_of_direct_absorption_at_10_per_μm_eV": 2.18, "direct_absorption_at_589_nm_per_μm": 9.0, "efficiency_of_an_ideal_solar_cell_0.5_μm_thick_by_direct_absorption_percent": 19.2}, "ground_state": {"method": "r²SCAN+rVV10", "program": "dft", "energy_above_hull_meV_per_atom": 2, "magnetic_order": "none"}, "notes_on_the_results": {"notes": ["Every transition is moved up by 0.31 eV, which makes the least direct gap 0.64 eV, as in HSE06. That is also its band gap.", "The transition across r²SCAN+rVV10's least direct gap, at Γ, is allowed: its Kane energy 2|p|²/m is 14 eV, as a mean over polarisations (14 along a, 14 along b and 15 along c). That is summed over the 3 transitions within about 0.03 eV of the lowest.", "The polarisations' onsets lie close together: their spread, from where one reaches 1 per μm to where all do, is 0.04 eV.", "Up to 8 eV, the mean ε₂, smoothed, has peaks of 12 at 2.8 eV, 26 at 4.7 eV and 10 at 6.2 eV.", "Light of 589 nm lies above the direct gap, so the index there is the real part of a complex one, which we haven't tested and which can change fast with the wavelength. The mean index rises by 0.6547 from 656 to 486 nm, for an Abbe number of 4.2, which doesn't count, since the crystal absorbs at or near those wavelengths.", "Sunlight (AM1.5G) offers 61.2 mA/cm² above the band gap of 0.64 eV, of which a film 500 nm thick on a mirror, with no reflection at its front, absorbs 57.4. With only the radiative loss of a perfect absorber with that gap, a film's efficiency would be 19.2%.", "Spin–orbit coupling, which is left out, narrows the band gap by 0.08 eV, and may move the onsets by as much.", "The onsets share the error of HSE06's gap. In our tests on 27 semiconductors to which it gave under 1 eV, HSE06 missed the measured gap by 0.2 eV on average.", "The remaining notes are on the crystal's structure and ground state.", "In r²SCAN+rVV10, a gap as narrow as this crystal's is often half the real one, or less."]}, "run_times": {"this_property": ["HSE06 single point with band energies (8 atoms, 108 k-points, bands at 3 k-points): 1.9 min on 16 vCPUs (AMD EPYC).", "r²SCAN+rVV10 single point with independent-particle optics, 2 runs (8 atoms, 140 k-points): 36 s (1 k-point for the optics, 11 empty bands) and 17 min (40 empty bands) on 4 vCPUs (AMD EPYC).", "Together these used 1.7 vCPU-hours."]}}